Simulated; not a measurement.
{"formula": "SrMnSbF", "space_group": "P4/nmm", "property": "core-level binding energy in X-ray photoemission", "of": {"line": "Sb 3d5/2"}, "method": {"name": "HSE06 without the valence electrons' spin–orbit coupling, with a core electron taken out of one atom in a supercell of 64 atoms, and the valence electrons relaxed (ΔSCF)", "program": "dft", "known_error": "In our tests without moments, this calculation in HSE06 put 15 measured lines of elements past Ti too low by 0.4 to 2.8 eV, so only differences between one element's crystals should be set against measurements."}, "notes": ["The spins were started in the crystal's antiferromagnetic order.", "Counted from the valence band's top, an energy tells as much of that top as of the atom's charge, and a spectrum that is counted from the Fermi level would lie higher.", "If the valence band's top is mainly of the p states of Sb, spin–orbit coupling would raise it, and the energy with it, by tenths of an eV.", "The energies are the calculation's own, with no measured line to set their scale. In the supercell, the DFT code's search for a lower state of the electrons was off. Satellites, vibrations and surfaces are left out.", "The remaining notes are on the crystal's structure and ground state.", "r²SCAN can choose the wrong magnetic order, or give one to a crystal that really has none."], "caution": "The crystal's structure or ground state is in some doubt; see the notes after the results.", "structure": {"origin_choice": 2, "cell": {"a": 4.319, "c": 9.483}, "sites": [["Sr", "2c", 0.25, 0.25, 0.3639], ["Mn", "2a", 0.75, 0.25, 0], ["Sb", "2c", 0.25, 0.25, 0.8222], ["F", "2b", 0.75, 0.25, 0.5]], "relaxed_in": "r²SCAN", "starting_structure": "a calculated one from the Materials Project"}, "values": {"binding_energy_from_the_valence_band_top_eV": 524.39, "counted_from": "the valence band's top"}, "ground_state": {"method": "r²SCAN", "program": "dft", "energy_above_hull_meV_per_atom": 0, "magnetic_order": "antiferromagnetic"}, "notes_on_the_results": {"notes": ["The same calculation in plain r²SCAN gives 527.21 eV. Part of that difference is the core's own, and alike in all of the element's crystals.", "The hole leaves the supercell charged. The DFT code adds 0.25 eV for its periodic images, with the electrons' permittivity of 5.4 to 8.8 that it gives in PBEsol+U.", "The remaining notes are on the crystal's structure and ground state.", "Without a U, the gap in r²SCAN of a compound with moments on an open d shell can be several times too narrow."]}, "run_times": {"this_property": ["HSE06 single point (8 atoms, 64 k-points, spin-polarised): 41 s on 16 vCPUs (AMD EPYC).", "PBEsol+U DFPT permittivity and Born charges with their ground state (8 atoms, 192 k-points, 1,176-point k-mesh for the field's response in a reduced basis, 2,048-point k-mesh for the sum of the electric susceptibility, spin-polarised): 1.9 min on 16 vCPUs (AMD EPYC).", "pydefect, image-charge correction: 3 s on 4 vCPUs (AMD EPYC).", "HSE06 ΔSCF core-level binding energy from a ground state and a core-hole run (64 atoms, 2×2×2 k-mesh, spin-polarised): 51 min on 32 vCPUs (Intel Xeon).", "r²SCAN single point (8 atoms, 64 k-points, spin-polarised): 10 s on 4 vCPUs (AMD EPYC).", "r²SCAN ΔSCF core-level binding energy from a ground state and a core-hole run (64 atoms, 2×2×2 k-mesh, spin-polarised): 3.9 min on 16 vCPUs (AMD EPYC).", "Together these used 29 vCPU-hours."]}}